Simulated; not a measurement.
{"property": "capture of carriers at a defect's level", "host": "wurtzite GaN", "formula": "GaN", "space_group": "P6_3mc", "defect": "Si on a site of Ga next to a vacancy of N", "symbol": "Si_Ga–v_N", "level": "(+3/+2)", "method": "Every value is calculated by DFT, and not measured, in our plane-wave PAW DFT code. Each is under its method's name: the screened hybrid HSE06; DD-r²SCAN, which is r²SCAN with a share of 1/ε∞ = 0.184 of unscreened exact exchange; the middle-range hybrid HISS; or plain r²SCAN, whose gap is too narrow. The cell has 156 sites, on r²SCAN's lattice, with one mean-value k-point and smooth cutoffs centred on 480 eV (HSE06 and HISS) and 510 eV (DD-r²SCAN and r²SCAN). Each charge's start came from a search of many sites, shapes and spins in r²SCAN and HSE06, on an earlier build. HSE06 relaxed those starts. To find two states that a downhill path joins, one charge's structure is then given the other charge and relaxed. Each method relaxed both states at those spins, and followed each along the line through the minima, with closed shells kept unpolarised. Lower electronic states were searched for at both minima's structures, and not at the other points. The points take a looser SCF tolerance than the default, which moved a test's energy by under 0.2 meV. Where the carrier leaves its orbital on the defect, the difference of the two curves is extended as a straight line. Levels have Kumagai and Oba's correction (Phys. Rev. B 89, 195205), and count from that method's own band edges. The ions beyond the cell are added, as a second vibration that a point charge displaces, to the relaxation energies, Huang–Rhys factors, light, barriers and cross-sections. Cross-sections follow Alkauskas, Yan and Van de Walle (Phys. Rev. B 90, 075202), on each method's anharmonic curves. All take HSE06's electron–phonon coupling with the bands within 26 meV of the edge, uncorrected for the cell's charge, and a point charge's Sommerfeld factor at HSE06's harmonic mean mass. That analysis is by our own code. There is no spin–orbit coupling, dispersion term, vibrational entropy or narrowing of the gap by vibrations.", "lab_check": {"result": "This kind missed most of the marks that were set before it was compared with measurements. Only its levels passed. The figures are HSE06's, mostly for Si, Ge and GaN, and no gate oxide or silicon nitride was checked.", "levels": "Passed in HSE06 and DD-r²SCAN, and missed in the other two. 55 of 57 were found, and missed by 0.13 eV on average (10% of the gap), and by up to 0.67. DD-r²SCAN's missed by 0.13, HISS's by 0.18 and r²SCAN's by 0.28. Differences within a host missed by 0.14 eV, which is 90% of their mean size, though those over 0.2 eV had the right sign in 93% of pairs. The only three in oxides (Ga₂O₃ and ZnO) were all about 0.4 eV too shallow (34 to 71% of their depth). HSE06's gaps of GaN and AlN are 8% too narrow, and the other hybrids' 5 to 16% too wide. Oxides' gaps may be further off.", "relaxation_energies": "Missed. 20 were too large by 0.17 eV on average (53% of the measured mean), as an offset and not a factor, and the other hybrids' were larger still. In GaN about 0.07 eV of that comes from how the measured ones are defined. Changes within a host were good to 28%, and those over 0.1 eV had the right sign in 96% of pairs. Ten phonon energies were 37% too low, largely as they leave out the ions beyond the cell.", "light": "Missed. All 16 energies were too low, by 0.45 eV on average (17%; DD-r²SCAN's missed by 12% and HISS's by 11%) and by up to 1.3 in ZnO, though changes over 0.2 eV within a host all had the right sign. Ten widths in GaN were within 11% on average, but their order was unreliable.", "cross_sections": "Missed badly. 30 of 44 got a value. The 16 that release under three times their relaxation energy were off by a median factor of 10, and by up to 10⁵. The other 14 were off by a median factor of about 6,000, and by up to 10¹⁰ or more, nearly all too low, as were all 7 at attractive centres.", "barriers": "Missed. The cross-sections' own had a value for only 11, which missed by 0.02 eV on average, or as much as their size. Of the 16 classical barriers on the curves, 8 were under 0.1 eV, and the rest were 0.12 to 2.3 eV. So a high barrier or a small cross-section here doesn't show that the real capture is slow."}, "known_error": "A random sample, of 69 levels of 25 defects, was repeated in HSE06 in a cell about twice as large, at one k-point. In gaps over 2 eV the levels moved by 0.3% of the gap on average, the relaxation energies by 1.5% of their mean and the barriers by 5% of theirs. In narrower gaps those were 1.3%, 7% and 27%, the last mostly in a few cases. Cross-sections typically moved under twofold, but at worst by over 10⁵ (in Ge). By the later, fuller set of those repeats, about one in nine distances between the minima, and one in seven Huang–Rhys factors, moved by 10% or more. Searching 26 crossings in all coordinates changed their barriers by about 20% of their mean, and lowered 5 by over 0.1 eV. In a small cell, VASP's HSE06 repeated 172 sums of the two relaxation energies to 0.3% of their mean in the wider gaps, and to 0.5% in the narrower. In one more it ended in another electronic state, and was 55% higher. A barrier that rests on an extended curve is rough. Searching 61 defects again, with three times the random moves, found a lower state at 7 of their 183 stable charges (4%).", "definitions": "Q is the mass-weighted distance along the straight line from the higher charge's minimum (x = 0) to the lower's (x = 1). A charge's relaxation energy is its energy at the other's structure above its own minimum. Its phonon energy is from the cell's curvature along Q about that minimum, and its Huang–Rhys factor counts the phonons in its relaxation. A barrier on the curves is the least classical energy at which the two states meet, with the carrier at its band's edge. Tunnelling or a crossing off the line can make a real activation energy far lower, and a repulsive centre's field adds to it. Marcus's is (released − λ)²/4λ, for the mean relaxation energy λ, where the two are within twofold. A capture is inverted if it releases more than the final charge's relaxation energy. Light's energies are vertical ones, between the level and that band's edge. They're given where they lie in the gap and both charges keep the carrier on the defect, and don't show that it glows. A width is at half height, for a Gaussian. It takes one vibration along the line for all those in the cell, and so is narrower than they would give wherever soft and stiff ones both take part. A cross-section is for direct capture by many phonons alone, into one final structure, and is the coefficient over √(3kT/m), with the density-of-states mass. It leaves out capture through excited or hydrogen-like states, other vibrations, Auger capture and light, so a real one can be far larger. The carrier is taken to be in its band, though many oxides trap holes by themselves. A host's atom between the sites, with an empty site beside it, has sometimes just swung aside by about 1 Å, with its bonds whole. A small v is a vacancy.", "notes_with_values_in_HSE06_unless_they_name_another_method": ["Some of these results are doubtful; see the notes after them."], "band_gap_eV": {"HSE06": 3.21, "DD-r²SCAN": 3.69, "HISS": 4.06, "r²SCAN": 2.36}, "level_above_valence_band_eV": {"HSE06": 0.43, "DD-r²SCAN": 0.7, "HISS": 0.9, "r²SCAN": -0.12}, "distance_between_the_minima_u½Å": {"HSE06": 3.63, "DD-r²SCAN": 3.65, "HISS": 3.72, "r²SCAN": 3.52}, "longest_move_of_an_atom_Å": {"HSE06": 0.24, "DD-r²SCAN": 0.24, "HISS": 0.24, "r²SCAN": 0.23}, "part_of_each_relaxation_energy_from_ions_beyond_the_cell_eV": 0.14, "states": [{"charge": 3, "net_spin_μB": 1, "structure_in_HSE06": "One Si lies 0.92 Å from a 4-fold site of Ga, with 4 N at 1.75 to 1.90 Å and 3 Ga at 2.64 Å. A 4-fold site of N is empty, 2.88 Å from the Si.", "relaxation_is_a_rough_one_from_an_extended_curve_in": "r²SCAN", "relaxation_energy_eV": {"HSE06": 0.89, "DD-r²SCAN": 0.93, "HISS": 1.03, "r²SCAN": 0.76}, "phonon_energy_meV": {"HSE06": 22, "DD-r²SCAN": 22, "HISS": 23, "r²SCAN": 21}, "Huang_Rhys_factor": {"HSE06": 36.0, "DD-r²SCAN": 37.0, "HISS": 41.0, "r²SCAN": 32.0}}, {"charge": 2, "net_spin_μB": 0, "structure_in_HSE06": "One Si lies 0.92 Å from a 4-fold site of Ga, with 4 N at 1.74 to 1.92 Å and 3 Ga at 2.64 Å. A 4-fold site of N is empty, 2.88 Å from the Si.", "relaxation_energy_eV": {"HSE06": 1.0, "DD-r²SCAN": 1.02, "HISS": 1.09, "r²SCAN": 0.92}, "phonon_energy_meV": {"HSE06": 25, "DD-r²SCAN": 25, "HISS": 25, "r²SCAN": 25}, "Huang_Rhys_factor": {"HSE06": 36.0, "DD-r²SCAN": 37.0, "HISS": 39.0, "r²SCAN": 33.0}}], "electron_capture": {"reaction": "Si_Ga–v_N(+3) + e⁻ → Si_Ga–v_N(+2)", "centre": "attractive", "energy_released_eV": {"HSE06": 2.79, "DD-r²SCAN": 2.99, "HISS": 3.15, "r²SCAN": 2.49}, "barrier_rests_on_an_extended_curve_in": "HSE06, DD-r²SCAN and HISS", "Marcus's_barrier_eV": {"HSE06": 0.89, "DD-r²SCAN": 1.04, "HISS": 1.03, "r²SCAN": 0.8}, "emitted_light_eV": {"HSE06": 1.78, "DD-r²SCAN": 1.97, "HISS": 2.07, "r²SCAN": 1.56}, "its_width_at_0_K_eV": {"HSE06": 0.42, "DD-r²SCAN": 0.42, "HISS": 0.43, "r²SCAN": 0.41}, "doubts_on_the_cross_section": "An attractive centre often captures much faster through its hydrogen-like states.", "direct_multiphonon_cross_section_at_300_K_cm²": {"HSE06": 2.4e-21, "DD-r²SCAN": 5.1e-23, "HISS": 1.1e-23, "r²SCAN": 1e-19}, "its_range_among_the_hybrids_in_decades": 2.3, "in_HSE06": {"coupling_eV_per_u½Å": 0.073, "coupling_taken_at": "Si_Ga–v_N(+2)", "Sommerfeld_factor_at_300_K": 22.0, "coefficient_at_300_K_cm³_per_s": 6.3e-14, "cross_section_cm²": {"150 K": 4.7e-23, "450 K": 7e-20}, "its_activation_energy_near_300_K_eV": 0.2}}, "hole_capture": {"reaction": "Si_Ga–v_N(+2) + h⁺ → Si_Ga–v_N(+3)", "centre": "repulsive", "energy_released_eV": {"HSE06": 0.43, "DD-r²SCAN": 0.7, "HISS": 0.9, "r²SCAN": -0.12}, "barrier_on_the_curves_eV": {"HSE06": 0.07, "DD-r²SCAN": 0.02, "HISS": 0.0}, "Marcus's_barrier_eV": {"HSE06": 0.07, "DD-r²SCAN": 0.02, "HISS": 0.01, "r²SCAN": 0.28}, "absorbed_light_that_frees_the_carrier_eV": {"HSE06": 1.43, "DD-r²SCAN": 1.72, "HISS": 1.99, "r²SCAN": 0.8}, "doubts_on_the_cross_section": "The coupling along the line is very weak, as it is where symmetry forbids it, so other vibrations, or a band just past the edge, may carry the capture. A point charge overstates the repulsion of so heavy or weakly screened a carrier.", "direct_multiphonon_cross_section_at_300_K_cm²": {"HSE06": 3.5e-22, "DD-r²SCAN": 3.1e-21, "HISS": 4.9e-21, "r²SCAN": "under 1e-24"}, "its_range_among_the_hybrids_in_decades": 1.1, "in_HSE06": {"coupling_eV_per_u½Å": 0.0015, "coupling_taken_at": "Si_Ga–v_N(+3)", "Sommerfeld_factor_at_300_K": 7.2e-05, "coefficient_at_300_K_cm³_per_s": 3.5e-15, "cross_section_cm²": {"150 K": 6e-24, "450 K": 2.2e-21}, "its_activation_energy_near_300_K_eV": 0.13}}, "agreement_between_methods": {"the_level_lies": {"in the gap's lower half": "HSE06, DD-r²SCAN and HISS", "outside the gap": "r²SCAN"}, "the_lower_barrier_on_the_curves_is": {"the hole's": "HSE06, DD-r²SCAN, HISS and r²SCAN"}, "the_electron's_capture_is": {"inverted": "HSE06, DD-r²SCAN, HISS and r²SCAN"}, "the_hole's_capture_is": {"not inverted": "HSE06, DD-r²SCAN, HISS and r²SCAN"}, "range_of_λ_among_the_hybrids_as_percent_of_its_mean": 11}, "atoms_in_HSE06": {"orbital_that_takes_the_carrier": "By Löwdin's projections at x = 0.5 and one k-point, which can make like atoms differ, it has 18% on Ga1 (mostly p), 18% on Ga3 (mostly p) and 18% on Ga2 (mostly p), and 8% on the half of the atoms that is furthest from the defect.", "bonds_and_near_distances_that_change_most_Å_from_+3_to_+2": ["Ga3–Ga1 3.415 → 3.012", "Ga2–Ga1 3.413 → 3.013", "Ga3–Ga2 3.414 → 3.014", "Ga2–N7 1.900 → 1.954", "Ga3–N8 1.900 → 1.953", "Ga1–N9 1.899 → 1.953", "N10–Ga1 1.899 → 1.953", "N5–Ga2 1.898 → 1.951", "N6–Ga3 1.898 → 1.951"], "shortest_distances_between_a_vacancy's_neighbours_Å": ["Ga–Ga 3.41 → 3.01 (3.18 in the perfect crystal)", "Ga–Ga 3.41 → 3.01 (3.18 in the perfect crystal)", "Ga–Ga 3.41 → 3.01 (3.18 in the perfect crystal)", "Ga–Si 4.09 → 3.94 (3.18 in the perfect crystal)", "Ga–Si 4.10 → 3.95 (3.18 in the perfect crystal)", "Ga–Si 4.10 → 3.95 (3.18 in the perfect crystal)"], "columns": "atom | place at x = 0, in Å from the defect's middle | move to x = 1, in Å | moments at x = 0 and 1, in μB | Bader charges likewise", "nearest_atoms": ["Si1 | 0.00 0.00 -1.44 | 0.00 0.00 0.00 | 0.02 0.00 | 3.10 3.10", "N4 | 0.00 0.00 -3.34 | 0.00 0.00 -0.02 | 0.00 0.00 | -1.92 -1.92", "Ga1 | -1.71 -0.98 2.15 | 0.20 0.12 -0.05 | 0.18 0.00 | 1.42 1.28", "Ga2 | 0.00 1.97 2.15 | 0.00 -0.23 -0.05 | 0.18 0.00 | 1.42 1.28", "Ga3 | 1.71 -0.98 2.15 | -0.20 0.12 -0.05 | 0.18 0.00 | 1.42 1.28", "N5 | 1.58 2.73 1.43 | -0.02 -0.02 0.01 | 0.03 0.00 | -1.66 -1.67", "N6 | 3.16 0.01 1.43 | -0.04 -0.01 0.01 | 0.02 0.00 | -1.66 -1.67", "N7 | -1.58 2.73 1.43 | 0.02 -0.02 0.01 | 0.03 0.00 | -1.66 -1.67", "N8 | 1.58 -2.74 1.43 | -0.01 0.03 0.01 | 0.03 0.00 | -1.66 -1.67", "N9 | -3.16 0.00 1.43 | 0.04 -0.01 0.01 | 0.02 0.00 | -1.66 -1.67", "N10 | -1.58 -2.74 1.43 | 0.01 0.03 0.01 | 0.03 0.00 | -1.66 -1.67"]}, "curves_in_HSE06": {"columns": "x | Q in u½Å | the cell's energy in eV above its own minimum, of Si_Ga–v_N(+3) | of Si_Ga–v_N(+2). Brackets mark a point that the curve leaves out, as one charge's electrons are changing their state there or before it, and a dash one that wasn't obtained.", "points": ["-2.01 | -7.29 | 2.538 | (5.157)", "-1.44 | -5.21 | 1.380 | (3.961)", "-0.92 | -3.33 | 0.587 | 2.750", "-0.43 | -1.57 | 0.135 | 1.661", "0.00 | 0.00 | 0.000 | 0.861", "0.25 | 0.91 | 0.046 | 0.501", "0.50 | 1.81 | 0.187 | 0.230", "0.75 | 2.72 | 0.423 | 0.059", "1.00 | 3.63 | 0.750 | 0.000", "1.39 | 5.03 | (1.306) | 0.156", "1.75 | 6.35 | – | 0.622", "2.10 | 7.63 | – | 1.427", "2.45 | 8.89 | – | 2.639"]}, "host_crystal": {"primitive_cell_Å": ["3.1839 0.0000 0.0000", "-1.5920 2.7574 0.0000", "0.0000 0.0000 5.1846"], "supercell_matrix": [[3, -1, 1], [-2, -3, 2], [1, -2, -2]], "nearest_image_Å": 12.6, "means_over_directions_in_r²SCAN": {"optical_permittivity": 5.43, "static_permittivity": 9.95, "mean_longitudinal_optical_phonon_meV": 91}, "masses_of_one_band_and_valley_in_HSE06": {"electron": {"density_of_states": 0.2, "harmonic_mean": 0.2}, "hole": {"density_of_states": 1.4, "harmonic_mean": 0.51}}}, "notes_on_the_results": {"notes_with_values_in_HSE06_unless_they_name_another_method": ["Si_Ga–v_N(+3) is never the lowest charge (a negative U), by at least 0.14 eV: +4 and +2 are equal at 0.39 eV from the valence band's edge.", "This Si_Ga–v_N(+2) lies 0.18 eV above the lowest that was found at that charge, and so is metastable. The level between the two charges' lowest states is at 0.25 eV from the valence band's edge.", "In the search for starts this pair at +3 and +2 lay above its separated parts at every Fermi level, so there it isn't bound, and would last only while they can't move.", "In r²SCAN the level lies outside the gap, so one of the two charges would give up its carrier to a band."]}, "run_times": ["HSE06 relaxation and search for lower electronic states in our DFT code, 4 runs (155 atoms): 22 to 24 s each on one H200.", "HSE06 in our DFT code: both charges' relaxations, the points of both curves, and the searches for lower electronic states (155 atoms): 134 s on one H200.", "HSE06 relaxation of the perfect supercell, and band edges in the primitive cell, in our DFT code (156 atoms): 19 s on one H200.", "HSE06 electron–phonon couplings with the band edges in our DFT code (155 atoms): 104 s on one H200.", "DD-r²SCAN in our DFT code: both charges' relaxations, the points of both curves, and the searches for lower electronic states (155 atoms): 196 s on one H200.", "DD-r²SCAN relaxation of the perfect supercell, and band edges in the primitive cell, in our DFT code (156 atoms): 17 s on one H200.", "HISS in our DFT code: both charges' relaxations, the points of both curves, and the searches for lower electronic states (155 atoms): 198 s on one H200.", "HISS relaxation of the perfect supercell, and band edges in the primitive cell, in our DFT code (156 atoms): 28 s on one H200.", "r²SCAN in our DFT code: both charges' relaxations, the points of both curves, and the searches for lower electronic states (155 atoms): 630 s on 32 vCPUs (AMD EPYC).", "r²SCAN relaxation of the perfect supercell, and band edges in the primitive cell, in our DFT code (156 atoms): 12 s on one H200."]}